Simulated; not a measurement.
{"formula": "Hf5Sn3", "space_group": "P6_3/mcm", "property": "relaxed structure and ground state", "method": {"name": "rev-vdW-DF2", "program": "VASP 6.6.1", "in_general": "The crystal is relaxed with density functional theory in VASP, a plane-wave PAW code, using rev-vdW-DF2, a nonlocal van der Waals functional, with spin. DFT starts from a learned potential's guess (PET-MAD or PET-OMat) where that lies near the starting structure, and from the starting structure too where the guess goes far. A few collinear magnetic orders are tried wherever a moment survives, and the relaxation keeps the starting symmetry unless such an order lowers it. All this is at 0 K, for perfectly ordered crystals, without zero-point energy, spin–orbit coupling or a Hubbard U. VASP gives the energies, forces and stresses, and our own optimiser moves the atoms and the cell, with the stress corrected for the finite cutoff."}, "structure": {"cell": {"a": 8.388, "c": 5.682}, "sites": [["Hf", "4d", "1/3", "2/3", 0], ["Hf", "6g", 0.2439, 0, 0.25], ["Sn", "6g", 0.6071, 0, 0.25]], "relaxed_in": "rev-vdW-DF2", "starting_structure": "a measured one from the Crystallography Open Database", "before_relaxation": {"space_group": "P6_3/mcm", "cell": {"a": 8.376, "c": 5.737}, "sites": [["Hf", "4d", "1/3", "2/3", 0], ["Hf", "6g", 0.24, 0, 0.25], ["Sn", "6g", 0.615, 0, 0.25]]}}, "values": {"volume_Å3_per_atom": 21.64, "density_g_per_cm3": 11.98, "formation_energy_eV_per_atom": -0.395, "band_gap_eV": 0.0, "magnetic_order": "none"}, "measured": ["Measured at an unlisted temperature: a = 8.376 Å and c = 5.737 Å (Monatshefte für Chemie 91, 1174, 1960; COD 1523285). The relaxed volume is 0.7% smaller. In the measured cell, the relaxed fractional coordinates put every atom within 0.07 Å of its measured place."], "notes_on_the_results": {"notes": ["Relaxed Hf₅Sn₃: space group P6_3/mcm, 16 atoms in the primitive cell, 21.64 Å³ per atom, 11.98 g/cm³", "Neighbours: Hf1 has 8 Hf (2 at 2.84 and 6 at 3.54 Å) and 6 Sn at 2.95 Å. Hf2 has 5 Sn (2 at 2.88, 1 at 3.05 and 2 at 3.10 Å) and 10 Hf (4 at 3.50 and 6 at 3.54 Å). Sn has 9 Hf at 2.88 to 3.10 Å and 2 Sn at 3.36 Å.", "Formation energy: −0.395 eV per atom, from hcp Hf (space group P6_3/mmc) and grey Sn (space group Fd-3m).", "Magnetism: no moments. No lower state came from starting with parallel spins.", "Band gap (rev-vdW-DF2): none, so it is a metal. The density of states at the Fermi level, averaged over about 0.1 eV, is 0.50 per eV per atom."]}, "run_times": {"this_calculation": ["VASP, rev-vdW-DF2 single point, 4 runs (16 atoms): from 75 s (96 k-points, light settings) to 26 min (36 k-points, spin-polarised, light settings) on 32 vCPUs, summing to 39 min.", "The learned potential PET-OMat, finite-difference Hessian to precondition DFT's relaxation, 2 runs (16 atoms): 9 to 10 s each on 4 vCPUs.", "VASP, rev-vdW-DF2 relaxation, 2 runs (16 atoms, 3 steps): 8.5 min (96 k-points) and 13 min (175 k-points) on 32 vCPUs.", "VASP, rev-vdW-DF2 single point with band energies (16 atoms, 175 k-points, bands at 68 k-points): 6.2 min on 32 vCPUs (Intel Xeon).", "Together these used 36 vCPU-hours."]}}